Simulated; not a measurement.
{"formula": "TiTaO4", "space_group": "I4_1md", "property": "surface energy and band edges", "of": {"face": "(1 0 0)", "termination": "O, with TiTaO2 at 1.33 Å beneath it as cut"}, "method": {"name": "r²SCAN+U (U = 1.4 eV on Ti) on a slab, with HSE06 for the band edges that are marked so", "program": "dft", "known_error": "Magnets with a gap are untested, and on ten faces of other crystals ionisation energies were on average 0.8 eV too low in r²SCAN and 0.4 eV off in HSE06, and up to 1.7 and 1.1 too low. No slab in those tests had a U."}, "notes": ["Those differ slightly, which adds to the error of any difference between the runs, and can by itself fail a check.", "The slab was started in the crystal's magnetic order, and no other was tried at the face.", "The band edges are the crystal's own, and leave out the face's states in the gap.", "The moments are sizes, for each element's outermost atoms, however deep those lie. Each is within a sphere whose radius is about 0.4 of its atom's shortest bond, so a change in that bond at the face changes the value by that alone.", "The cut breaks 4.9 Ta–O (2.01 Å) and 4.9 Ti–O (1.99 Å) bonds per nm², for the two new faces together.", "The slab is bare and stoichiometric. A learned potential (PET-OMat) chose its cut and starting positions, from which r²SCAN+U relaxed it, with its middle held. A reconstruction may have been missed.", "The values leave out spin–orbit coupling.", "The remaining notes are on the crystal's structure and ground state.", "r²SCAN+U can choose the wrong magnetic order, or give one to a crystal that really has none.", "A U can give moments to a compound with one d electron that really has none, as it does the metal SrVO₃, and VO₂, whose ions really pair."], "caution": "Some of these results are doubtful; see the notes after them.", "values": {"surface_energy_J_per_m2": 1.04, "ionisation_energy_eV": 5.38, "electron_affinity_eV": 4.12, "ionisation_energy_hse06_eV": 5.96, "electron_affinity_hse06_eV": 3.88, "gap_at_face_eV": 0.72, "filled_surface_states_above_valence_top_eV": 0.54, "tensile_surface_stress_averaged_over_directions_N_per_m": 1.1, "outer_atoms_move_out_from_slab_middle_A": {"O": -0.03}, "moment_within_spheres_of_topmost_atoms_μB": {"Ti": 0.64}, "their_moment_within_spheres_in_the_crystal_μB": {"Ti": 0.68}}, "structure": {"cell": {"a": 6.654, "c": 6.193}, "sites": [["Ti", "4a", 0, 0, 0], ["Ta", "4a", 0, 0, 0.4888], ["O", "8b", 0, 0.198, 0.7374], ["O", "8b", 0, 0.2017, 0.2633]], "relaxed_in": "r²SCAN+U (U = 1.4 eV on Ti)", "starting_structure": "a calculated one from the Materials Project", "slab": {"atoms": 144, "thickness_A": 20.0, "surface_cell": {"a": 9.09, "b": 9.09, "gamma": 85.9}}}, "ground_state": {"method": "r²SCAN+U", "program": "dft", "energy_above_hull_meV_per_atom": 0, "magnetic_order": "antiferromagnetic"}, "notes_on_the_results": {"notes": ["The surface energy isn't converged with thickness, or else the two slabs' spins or orbitals are in different states: a thinner slab gives 0.92 J/m².", "In HSE06 the crystal and the slab may have their open shells in different states, so its band edges are less sure.", "The surface stress isn't converged with thickness: a thinner slab gives 2.1 N/m.", "In the slab's middle, the orbitals that have a U started from the crystal's own filling. Near its faces they went on from a thinner slab's, which had started from that too. The free atoms were slightly shaken. Some or all of the outer Ti ions ended in another filling than the crystal's. The outer ions' other fillings weren't searched, and one may lie lower."]}, "run_times": {"this_property": ["The learned potential PET-OMat, first guess at the structure, which DFT may not use (24 atoms): 11 s on 4 vCPUs (AMD EPYC).", "The learned potential PET-OMat, screening and relaxations of candidate slabs, 6 runs: from 8 s (at most 96 atoms) to 6.9 min (at most 200 atoms, 5 faces) on 16 vCPUs, summing to 18 min.", "r²SCAN+U relaxation in a fixed cell, 9 runs (spin-polarised): from 36 s (24 atoms, 48 k-points, 6 steps) to 19 min (144 atoms, 9 k-points, cell with vacuum, 7 steps) on 16 vCPUs, summing to 55 min.", "r²SCAN+U relaxation in a fixed cell, 3 runs (spin-polarised): from 5.6 min (24 atoms, 775 k-points, 6 steps) to 1.7 h (192 atoms, 12 k-points, cell with vacuum, 12 steps) on 32 vCPUs, summing to 2.7 h.", "r²SCAN+U single point, 19 runs (spin-polarised): from 12 s (24 atoms, 48 k-points) to 24 min (144 atoms, 8 k-points, cell with vacuum) on 16 vCPUs, summing to 79 min.", "r²SCAN+U single point, 3 runs (spin-polarised, cell with vacuum): from 11 min (72 atoms, 100 k-points) to 37 min (144 atoms, 50 k-points) on 32 vCPUs, summing to 85 min.", "r²SCAN+U single point with band energies, 2 runs (spin-polarised, cell with vacuum): 5.7 min (120 atoms, 8 k-points, bands at 22 k-points) and 13 min (144 atoms, 16 k-points, bands at 14 k-points) on 16 vCPUs (AMD EPYC).", "r²SCAN+U single point with band energies (24 atoms, 30 k-points, bands at 1 k-point, spin-polarised): 19 s on 4 vCPUs (AMD EPYC).", "r²SCAN+U single point with band energies (192 atoms, 25 k-points, bands at 14 k-points, spin-polarised, cell with vacuum): 28 min on 32 vCPUs (Intel Xeon).", "HSE06 single point with band energies (24 atoms, 30 k-points, bands at 3 k-points, spin-polarised): 1.7 min on 16 vCPUs (AMD EPYC).", "HSE06 single point, 2 runs (4 k-points, spin-polarised, cell with vacuum): 1.8 h (96 atoms) and 5.8 h (120 atoms) on 32 vCPUs (AMD EPYC).", "HSE06 single point, unfinished (72 atoms, 6 k-points, spin-polarised, cell with vacuum): 20 h on 16 vCPUs (AMD EPYC).", "r²SCAN+U single point, with its SCF unconverged (192 atoms, 4 k-points, spin-polarised, cell with vacuum): 59 min on 32 vCPUs (Intel Xeon).", "r²SCAN+U single point (192 atoms, 4 k-points, spin-polarised, cell with vacuum): 15 h on 32 vCPUs (Intel Xeon).", "HSE06 single point, with its SCF unconverged (120 atoms, 4 k-points, spin-polarised, cell with vacuum): 42 min on 32 vCPUs (Intel Xeon).", "Together these used 1288 vCPU-hours.", "These runs were for 5 cuts of its faces together."]}}